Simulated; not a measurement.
{"material": "amorphous SiO₂/largely crystalline HfO₂ with an oxide layer of 75% Tc and 25% B", "family": "dipole layers between amorphous silica and largely crystalline hafnia", "design": {"dopant": "B", "codopant": "Tc", "share": 75}, "added_cations_1e14_per_cm2": {"B": 1.81, "Tc": 5.44}, "method": "Learned potentials made this structure. NEP89 quenched the two films, and PET-MAD relaxed them, and then, with every mass set to 25 u, melted the middle of the stack at 5000 K, held it at 3200 K for 4.5 ps, cooled it to 1400 K in 9 ps and then to 100 K, and relaxed it. r²SCAN at 500 eV (PAW, Γ point, dipole correction) then relaxed it for up to 12 steps, towards 0.12 eV/Å. Atoms tagged 0 stayed where the potentials put them, and those tagged 2 moved as one body. The undoped stacks' and crystalline oxides' values were calculated beforehand in the DFT code, with the same PAW files. A threshold shift is the vacuum step of a blank, which is the same stack with a layer of HfO₂, less this stack's. In trials with Tc alone, no chain of bonds joined the silica to the hafnia in 8 of 11 cells. The shift of such a cell is that of two separate faces with the oxide between them, and not of a bonded gate stack.", "check_against_measurements": "This method missed its check: for six elements, differences between mean shifts were 0.32 V off, where 0.25 was allowed and predicting no change gives 0.44. That supports a large change's direction, and not its size. The other quantities are unchecked. No measured shift was compared for B. No measured shift was compared for Tc.", "limits": "There is no silicon channel, gate metal or fixed charge, and the layer was put at the interface by hand. The potentials have no explicit long-range electrostatics. PET-MAD's energies favour large dipoles more than r²SCAN's do, so it probably exaggerates differences between layers. The slab's free faces can set its gap. The melt's height is fixed by an assumed volume for each oxide, which the added thickness mostly repeats.", "note": "This is one small glass. Its step scatters from glass to glass by 0.6 to 1.2 V, depending on the layer, so only the mean of many is a prediction. A state's shares are as the DFT code divides it among the atoms, and another division would give other shares.", "zero_of_the_shifts": "The blank only adds HfO₂ to HfO₂, which should shift nothing, yet its vacuum step lies 0.26 ± 0.05 V from that of the stack with no layer, for an unknown cause. So the zero of these shifts is unsure by about that much, and those from the blank were mostly more negative than the measured ones.", "r2SCAN": {"vacuum_step_hafnia_less_silica_eV": -0.945, "slab_gap_eV": 2.01, "highest_filled_state_shares": {"Si": 0.0, "O": 0.95, "Hf": 0.04, "Tc": 0.0, "B": 0.01}, "lowest_empty_state_shares": {"Si": 0.01, "O": 0.5, "Hf": 0.01, "Tc": 0.48, "B": 0.0}, "threshold_shift_V": -0.296, "largest_force_left_eV_per_angstrom": 0.91, "dopants": {"B": {"effective_coordination_number": 3.44, "oxygen_bond_angstrom": 1.412, "share_of_its_oxygens_on_Si": 0.43, "share_of_its_oxygens_on_Hf": 0.57}, "Tc": {"effective_coordination_number": 3.87, "oxygen_bond_angstrom": 1.711, "share_of_its_oxygens_on_Si": 0.08, "share_of_its_oxygens_on_Hf": 0.38}}, "Si_O_Si_bridges": 45, "oxygens_on_one_Si": 6, "O_O_bonds": 0}, "structure_from_the_learned_potentials": {"cell_angstrom": [10.5, 10.5, 31.0], "elements": "Si Si O O O O Si Si O Si Si Si O O Si O O O O O Si Si Si O Si Si O O Si Si O Si O O O O O Si Si O O O O O O O O O O O Si O Si O O O Si O O O Si O O O O O O O O Si Si O O O O O Hf Hf Hf O O O Hf O O O O O Hf O Hf O Hf O O O O Hf O O Hf O Hf Hf Hf O O Hf Hf O Hf O O O O O Hf O O O O O Hf Hf Hf O Hf O Hf O O O O O O Hf O O O O O Hf O Hf O Tc O O O O Tc O O O O O O O Tc O O B B O O O O O Tc O O Tc O Tc O O", "tags": "11101110100010000010101010011111000100001110011001001010010111100110010111211111121212222121212112221222111211222212111221212112221111222222112111111111111111111111111111111111", "positions_angstrom": [[3.556, 1.902, 12.164], [8.184, 0.99, 8.965], [1.793, 5.656, 9.275], [2.651, 1.291, 7.01], [3.995, 0.767, 13.267], [10.06, 1.532, 11.929], [6.787, 9.01, 11.327], [8.625, 1.405, 5.901], [1.515, 7.627, 11.516], [2.862, 2.906, 6.941], [1.826, 6.92, 8.294], [10.411, 3.842, 5.851], [6.724, 7.928, 12.522], [6.499, 3.457, 7.174], [7.624, 4.631, 7.218], [4.256, 3.054, 6.019], [7.015, 5.874, 6.394], [8.949, 10.359, 5.478], [7.756, 10.284, 11.761], [7.37, 8.236, 5.353], [0.591, 2.831, 11.834], [3.783, 0.12, 7.048], [2.361, 4.226, 9.702], [3.461, 9.398, 6.017], [9.339, 0.14, 11.423], [7.291, 8.768, 8.559], [8.755, 1.414, 7.544], [5.847, 6.797, 14.723], [9.085, 5.14, 12.324], [7.405, 3.905, 9.958], [10.349, 4.093, 12.626], [4.867, 4.386, 11.532], [2.096, 7.242, 5.148], [6.136, 8.044, 7.669], [7.091, 1.838, 5.415], [0.29, 7.668, 13.891], [9.135, 4.276, 6.764], [0.604, 6.722, 5.635], [6.324, 7.329, 6.205], [3.176, 3.6, 8.399], [4.649, 3.054, 12.442], [2.017, 2.32, 12.478], [7.634, 2.321, 9.685], [7.843, 4.937, 8.782], [9.776, 2.42, 5.269], [7.43, 8.182, 10.054], [1.563, 8.224, 9.203], [1.421, 3.504, 6.434], [3.222, 7.095, 7.47], [8.308, 4.313, 11.202], [3.409, 7.758, 5.992], [8.639, 8.682, 7.6], [6.494, 6.484, 13.299], [4.869, 7.239, 5.484], [5.325, 9.57, 10.81], [10.0, 7.893, 5.37], [8.78, 8.806, 5.951], [3.813, 1.258, 10.671], [7.026, 10.352, 8.807], [5.846, 4.095, 10.288], [0.106, 7.801, 12.266], [5.441, 5.605, 12.398], [1.116, 3.333, 10.335], [5.224, 0.85, 6.823], [3.758, 9.966, 8.509], [9.685, 6.566, 11.805], [3.401, 4.592, 10.884], [0.204, 5.249, 5.014], [0.657, 6.54, 7.252], [3.982, 10.214, 10.128], [5.748, 2.313, 6.302], [9.392, 0.305, 9.81], [3.487, 1.279, 16.292], [3.538, 2.096, 22.116], [8.02, 2.375, 25.98], [0.853, 8.033, 16.752], [7.796, 5.926, 20.564], [4.425, 3.826, 22.051], [5.246, 7.528, 21.762], [3.55, 8.292, 17.679], [6.166, 2.362, 22.378], [2.77, 5.88, 25.974], [0.468, 7.86, 21.373], [10.461, 2.378, 25.923], [7.01, 7.806, 20.503], [8.022, 5.874, 25.975], [2.763, 9.379, 25.978], [10.415, 7.631, 23.966], [9.166, 7.627, 25.553], [4.512, 5.602, 17.218], [6.579, 9.375, 24.453], [0.657, 2.383, 22.292], [9.167, 0.624, 25.555], [1.417, 5.573, 22.309], [7.692, 4.122, 24.164], [6.634, 5.29, 19.1], [1.22, 9.515, 22.361], [3.913, 0.626, 25.553], [5.166, 0.625, 23.968], [7.695, 0.623, 24.167], [3.019, 8.423, 19.535], [5.166, 7.624, 23.966], [3.914, 7.628, 25.55], [3.916, 4.127, 25.555], [10.383, 0.514, 21.876], [6.296, 9.443, 22.34], [7.697, 2.858, 18.605], [1.33, 5.88, 24.447], [7.587, 9.736, 20.713], [6.506, 5.904, 22.201], [6.58, 5.874, 24.452], [7.694, 7.626, 24.165], [5.166, 4.125, 23.97], [10.417, 0.626, 23.967], [5.39, 3.535, 20.329], [10.462, 5.879, 25.92], [4.706, 7.278, 16.335], [0.581, 5.579, 15.757], [0.334, 0.973, 19.89], [2.444, 7.63, 24.159], [2.445, 0.629, 24.162], [9.567, 3.591, 16.821], [6.579, 2.372, 24.453], [7.179, 2.499, 20.556], [1.327, 9.38, 24.448], [8.495, 3.961, 21.194], [4.798, 0.587, 21.868], [10.458, 9.38, 25.922], [1.33, 2.378, 24.45], [2.768, 2.379, 25.979], [4.685, 9.376, 15.407], [8.507, 1.084, 21.28], [9.704, 6.254, 21.204], [3.79, 8.479, 13.064], [5.204, 9.375, 25.921], [9.167, 4.124, 25.55], [5.21, 2.375, 25.927], [5.212, 5.879, 25.926], [8.015, 9.375, 25.986], [2.444, 4.128, 24.164], [4.027, 9.311, 21.111], [10.47, 4.217, 21.709], [10.416, 4.124, 23.965], [4.621, 5.044, 19.1], [5.591, 2.968, 16.432], [3.593, 9.739, 14.142], [7.072, 0.173, 16.267], [7.93, 5.631, 13.388], [1.069, 8.777, 19.723], [8.181, 9.792, 18.706], [7.647, 9.331, 17.081], [9.116, 5.494, 18.714], [2.936, 1.277, 19.544], [10.122, 9.312, 11.945], [9.349, 9.196, 21.461], [7.384, 5.021, 16.517], [3.362, 3.467, 18.184], [8.885, 8.66, 16.167], [8.331, 4.3, 17.695], [6.104, 0.692, 20.307], [4.55, 6.932, 19.914], [2.7, 5.828, 21.497], [1.934, 8.44, 10.501], [1.994, 9.707, 14.662], [1.154, 1.995, 17.545], [3.842, 6.024, 22.367], [6.391, 8.132, 17.262], [2.246, 6.972, 20.755], [1.147, 7.104, 15.407], [2.875, 6.998, 15.215], [3.225, 3.801, 15.271], [1.476, 2.082, 19.174], [2.715, 9.49, 10.825], [3.91, 2.906, 16.53], [0.833, 3.609, 19.907], [3.12, 4.706, 20.659]]}, "structure_after_r2SCAN": {"cell_angstrom": [10.5, 10.5, 31.0], "elements": "Si Si O O O O Si Si O Si Si Si O O Si O O O O O Si Si Si O Si Si O O Si Si O Si O O O O O Si Si O O O O O O O O O O O Si O Si O O O Si O O O Si O O O O O O O O Si Si O O O O O Hf Hf Hf O O O Hf O O O O O Hf O Hf O Hf O O O O Hf O O Hf O Hf Hf Hf O O Hf Hf O Hf O O O O O Hf O O O O O Hf Hf Hf O Hf O Hf O O O O O O Hf O O O O O Hf O Hf O Tc O O O O Tc O O O O O O O Tc O O B B O O O O O Tc O O Tc O Tc O O", "tags": "11101110100010000010101010011111000100001110011001001010010111100110010111211111121212222121212112221222111211222212111221212112221111222222112111111111111111111111111111111111", "positions_angstrom": [[3.589, 1.778, 12.186], [8.214, 0.963, 8.972], [1.825, 5.651, 9.276], [2.651, 1.291, 7.01], [4.011, 0.593, 13.222], [10.084, 1.484, 11.9], [6.818, 8.932, 11.333], [8.625, 1.405, 5.901], [1.564, 7.549, 11.481], [2.862, 2.906, 6.941], [1.826, 6.92, 8.294], [10.411, 3.842, 5.851], [6.753, 7.821, 12.502], [6.499, 3.457, 7.174], [7.624, 4.631, 7.218], [4.256, 3.054, 6.019], [7.015, 5.874, 6.394], [8.949, 10.359, 5.478], [7.81, 10.184, 11.778], [7.37, 8.236, 5.353], [0.636, 2.766, 11.844], [3.783, 0.12, 7.048], [2.381, 4.216, 9.713], [3.461, 9.398, 6.017], [9.382, 0.07, 11.427], [7.291, 8.768, 8.559], [8.755, 1.414, 7.544], [5.96, 6.654, 14.732], [9.163, 5.073, 12.359], [7.476, 3.89, 9.972], [10.407, 4.01, 12.671], [4.892, 4.292, 11.557], [2.096, 7.242, 5.148], [6.136, 8.044, 7.669], [7.091, 1.838, 5.415], [0.601, 7.738, 13.933], [9.135, 4.276, 6.764], [0.604, 6.722, 5.635], [6.324, 7.329, 6.205], [3.176, 3.6, 8.399], [4.65, 2.964, 12.465], [2.048, 2.22, 12.477], [7.715, 2.308, 9.696], [7.843, 4.937, 8.782], [9.776, 2.42, 5.269], [7.46, 8.148, 10.034], [1.568, 8.222, 9.2], [1.421, 3.504, 6.434], [3.222, 7.095, 7.47], [8.466, 4.326, 11.136], [3.409, 7.758, 5.992], [8.639, 8.682, 7.6], [6.541, 6.372, 13.279], [4.869, 7.239, 5.484], [5.367, 9.507, 10.804], [10.0, 7.893, 5.37], [8.78, 8.806, 5.951], [3.848, 1.204, 10.665], [7.026, 10.352, 8.807], [5.928, 4.011, 10.359], [0.227, 7.782, 12.325], [5.444, 5.526, 12.414], [1.146, 3.316, 10.355], [5.224, 0.85, 6.823], [3.758, 9.966, 8.509], [9.78, 6.536, 11.998], [3.451, 4.544, 10.874], [0.204, 5.249, 5.014], [0.657, 6.54, 7.252], [4.022, 10.164, 10.13], [5.748, 2.313, 6.302], [9.4, 0.23, 9.808], [3.962, 1.054, 15.822], [4.303, 1.318, 22.175], [8.717, 1.491, 26.022], [0.968, 7.843, 16.852], [8.434, 5.03, 20.606], [5.199, 3.057, 22.031], [5.909, 6.698, 21.809], [3.852, 7.871, 17.839], [6.917, 1.495, 22.387], [3.467, 4.995, 26.015], [1.073, 6.921, 21.57], [11.159, 1.494, 25.965], [7.682, 6.922, 20.605], [8.719, 4.989, 26.017], [3.46, 8.494, 26.019], [11.112, 6.746, 24.008], [9.864, 6.742, 25.594], [5.026, 5.268, 17.279], [7.277, 8.49, 24.494], [1.327, 1.488, 22.32], [9.864, -0.26, 25.597], [2.091, 4.655, 22.347], [8.39, 3.237, 24.205], [7.29, 4.606, 19.042], [1.906, 8.627, 22.432], [4.611, -0.258, 25.595], [5.863, -0.259, 24.01], [8.392, -0.262, 24.208], [3.536, 7.657, 19.728], [5.863, 6.74, 24.008], [4.611, 6.743, 25.592], [4.613, 3.243, 25.596], [11.074, -0.395, 21.914], [6.973, 8.589, 22.381], [8.466, 2.11, 18.599], [2.027, 4.995, 24.488], [8.281, 8.847, 20.772], [7.101, 4.986, 22.223], [7.277, 4.989, 24.493], [8.391, 6.742, 24.206], [5.863, 3.241, 24.012], [11.114, -0.258, 24.009], [6.168, 2.789, 20.309], [11.16, 4.994, 25.962], [4.896, 6.946, 16.408], [0.538, 5.509, 15.632], [1.126, 0.019, 19.919], [3.141, 6.746, 24.2], [3.142, -0.255, 24.203], [10.442, 2.934, 16.886], [7.276, 1.488, 24.495], [7.855, 1.61, 20.53], [2.024, 8.495, 24.489], [9.142, 3.067, 21.22], [5.505, -0.227, 21.94], [11.155, 8.495, 25.964], [2.028, 1.494, 24.491], [3.466, 1.494, 26.02], [4.923, 9.143, 15.483], [9.246, 0.201, 21.197], [10.292, 5.346, 21.384], [3.71, 8.44, 13.263], [5.902, 8.49, 25.962], [9.864, 3.239, 25.592], [5.908, 1.49, 25.968], [5.91, 4.994, 25.968], [8.712, 8.491, 26.027], [3.142, 3.244, 24.205], [4.628, 8.532, 21.248], [11.087, 3.333, 21.811], [11.114, 3.24, 24.006], [5.329, 4.398, 19.048], [6.019, 2.862, 15.643], [3.729, 9.688, 14.378], [7.502, -0.099, 16.736], [7.945, 5.492, 13.366], [1.572, 7.911, 19.926], [8.809, 8.864, 18.725], [7.976, 8.848, 17.152], [9.798, 4.734, 18.827], [3.693, 0.895, 19.607], [10.211, 9.279, 11.978], [9.97, 8.304, 21.665], [8.168, 4.224, 16.524], [4.296, 2.896, 17.93], [8.99, 8.26, 15.964], [9.126, 3.548, 17.716], [6.792, -0.19, 20.338], [5.165, 6.237, 19.96], [3.356, 4.958, 21.502], [1.97, 8.4, 10.494], [2.204, 9.611, 15.089], [1.868, 1.254, 17.592], [4.492, 5.18, 22.383], [6.614, 7.793, 17.319], [2.832, 6.086, 20.797], [1.257, 6.988, 15.461], [2.97, 6.711, 15.377], [3.415, 3.722, 15.31], [2.085, 1.302, 19.241], [2.78, 9.415, 10.838], [4.431, 2.666, 16.169], [1.415, 2.802, 19.946], [3.844, 3.888, 20.628]]}, "run_times": ["melt and quench of 2 cells with the learned potential PET-MAD, 64 runs (176 atoms): 3,810 to 7,221 s each on 4 vCPUs (AMD EPYC).", "r²SCAN relaxation, 127 runs (176 atoms): 197 to 989 s each on 16 vCPUs (AMD EPYC, Intel Xeon).", "HSE06 single point, 3 runs (176 atoms): 1,290 to 1,454 s each on 16 vCPUs (AMD EPYC, Intel Xeon)."]}